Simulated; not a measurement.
{"material": "amorphous Ti₇₆La₂₄ oxide", "nominal_atomic_percent": {"La": 8.33, "O": 65.28, "Ti": 26.39}, "how_its_cells_were_made": "The learned potential PET-MAD-S 1.6 cooled 6 melts of about 98 atoms (starting temperature 3200 to 3800 K) at 71 to 83 K/ps, with its pressure corrected to DFT's, to 45% of their starting temperature, and then to 300 K in a few ps. VASP, in r²SCAN+rVV10 without spin, then relaxed each glass's atoms and volume at 0 K. Springs kept the hot anions from pairing. So fast a quench leaves more disorder than a real glass has, and the composition may really crystallise or unmix.", "cell": "Number 3 of 6. One cell's values scatter about the glass's.", "atoms_in_the_cell": {"La": 8, "O": 64, "Ti": 26}, "structure": {"method": "A learned potential's quench, last relaxed in r²SCAN+rVV10 by our DFT code.", "cubic_cell_side_angstrom": 10.757, "positions_angstrom": {"La": [[1.2, 6.88, 0.01], [7.74, 6.62, 0.62], [1.92, 2.96, 5.63], [5.91, 8.08, 7.5], [4.01, 3.84, 2.22], [2.22, 6.92, 7.14], [8.38, 5.14, 5.07], [3.87, 7.89, 2.8]], "O": [[8.69, 1.33, 3.61], [3.97, 0.69, 9.39], [6.82, 0.64, 10.38], [1.45, 5.16, 8.94], [8.39, 9.96, 5.3], [10.3, 0.05, 7.54], [5.6, 9.04, 4.21], [10.11, 8.03, 0.88], [10.46, 6.34, 4.41], [6.08, 3.3, 9.41], [9.59, 0.21, 10.48], [2.97, 8.69, 0.42], [5.01, 10.21, 6.72], [6.79, 3.29, 3.65], [4.49, 6.97, 6.1], [0.42, 9.81, 4.18], [7.93, 9.05, 0.08], [7.81, 2.78, 6.03], [7.61, 4.92, 7.81], [5.84, 0.99, 4.31], [5.93, 6.51, 9.73], [10.64, 8.46, 6.23], [4.56, 4.85, 8.18], [5.75, 8.01, 1.29], [5.99, 4.62, 5.84], [2.7, 5.04, 5.97], [2.44, 10.18, 7.46], [8.79, 4.34, 10.27], [4.6, 10.43, 1.33], [3.15, 10.05, 3.63], [0.69, 2.54, 10.1], [10.31, 3.8, 4.16], [9.77, 6.14, 7.04], [5.5, 9.22, 9.76], [8.47, 8.28, 2.81], [5.95, 4.46, 0.79], [5.27, 2.25, 7.01], [2.26, 7.75, 4.91], [4.19, 3.34, 4.57], [0.05, 10.51, 1.87], [4.56, 5.8, 3.48], [7.31, 10.5, 2.16], [3.41, 3.64, 10.49], [0.6, 8.22, 8.72], [10.03, 3.43, 7.6], [8.02, 2.48, 1.32], [3.74, 6.12, 0.42], [1.43, 10.62, 10.03], [3.37, 1.02, 5.65], [3.7, 7.64, 8.71], [8.09, 1.18, 8.21], [1.4, 1.61, 3.72], [2.25, 0.9, 1.31], [10.37, 1.4, 5.53], [9.37, 6.65, 9.43], [7.45, 7.34, 5.37], [8.24, 8.93, 8.17], [1.99, 4.43, 3.34], [2.55, 2.39, 7.85], [8.77, 5.06, 2.25], [10.51, 2.36, 1.76], [1.32, 7.11, 2.59], [5.51, 2.0, 1.61], [0.35, 4.96, 1.15]], "Ti": [[2.05, 3.48, 9.3], [6.55, 2.51, 0.26], [4.37, 5.39, 5.25], [7.44, 8.74, 4.27], [10.12, 10.17, 5.71], [5.85, 2.75, 5.09], [0.99, 10.04, 8.38], [5.97, 3.86, 7.7], [4.49, 7.75, 10.31], [9.25, 9.42, 1.43], [4.56, 10.54, 4.94], [9.24, 4.93, 8.48], [4.88, 4.94, 10.11], [0.68, 7.89, 4.26], [9.47, 3.88, 1.11], [3.29, 10.58, 0.09], [8.17, 10.58, 9.38], [7.1, 1.52, 2.82], [1.65, 0.05, 2.95], [10.28, 2.1, 3.63], [0.54, 5.32, 2.99], [6.22, 9.79, 0.77], [3.89, 0.9, 7.55], [9.66, 7.75, 7.94], [9.14, 2.0, 6.94], [0.4, 1.08, 0.4]]}}, "density": {"method": "The volume that VASP's r²SCAN+rVV10 gave after the learned potential's quench.", "known_error": "It was 4% from the measured density (root mean square) in 45 oxide glasses and dense films.", "g_per_cm3": 4.51}, "thermal_conductivity": {"method": "Calculated by the harmonic theory of Allen and Feldman, in r²SCAN+rVV10 without spin, by our plane-wave PAW DFT code. That relaxed the cell's atoms again at its volume, to 0.003 eV/Å, and found its force constants by perturbation theory, at 500 eV and Γ. They were interpolated to 4×4×4 wavevectors, with the long-ranged forces of the Born charges. A mode's diffusivity sums its couplings to the others by the heat flux, and we gave that sum's delta function a Gaussian's standard deviation of 1.1 meV, which is four spacings of the lower half of the modes. The modes have Bose–Einstein statistics, and the structure is frozen at every temperature. Anharmonicity, the long free paths of sound waves, any electrons' heat and a film's interfaces are left out.", "known_error": "It usually reads low, and it failed its check on films. For about 55 bulk oxide glasses at room temperature, it gave a median 0.8 of the measured value, and 0.65 to 1.1 for eight in ten. About a quarter of those were measured as diffusivities, which we multiplied by our own heat capacities. For 19 oxide and nitride films the median was 0.8 too, but that range was 0.5 to 1.6, and it predicted the changes between one laboratory's films no better than assuming none. In–Zn and In–Ga–Zn oxides read 0.45 to 0.75, and no oxide of Hf or Zr could be checked. Other temperatures are nearly unchecked, and the cold values can be much lower still, as Si₃N₄'s was at 100 K.", "cautions": ["Some of these results are doubtful; see the notes after them."], "at_300_k_w_per_m_k": 0.949, "along_x_y_and_z_at_300_k_w_per_m_k": [0.86, 0.982, 1.01], "by_temperature_w_per_m_k": {"100 K": 0.463, "150 K": 0.649, "200 K": 0.783, "250 K": 0.88, "300 K": 0.949, "400 K": 1.04, "500 K": 1.09, "600 K": 1.12}, "notes_on_the_results": {"cautions": ["In this cell, some interpolated modes away from Γ are imaginary, and are left out."]}}, "dielectric_response": {"method": "Perturbation theory in r²SCAN+rVV10 by our DFT code, on a shifted 2×2×2 mesh, with the ions' part from the harmonic modes at Γ. One soft mode can dominate that part in a cell.", "known_error": "These weren't themselves checked against measurements. In 356 oxide cells both constants were a median 2% above those of a method in VASP, whose static constant erred by about 25% against measured oxides. That one was 1.6 to 1.8 times too high for five of nine films with much La or Zr, and only 0.4 to 0.6 of the four highest measured constants, those of Nb₂O₅, SrTa₂O₆, LaLuO₃ and a bismuth borate.", "electronic_dielectric_constant": 4.87, "static_dielectric_constant": 28.6, "mean_born_charges_e": {"La": 4.51, "O": -2.55, "Ti": 4.88}}, "run_times": ["r²SCAN+rVV10 relaxation, perturbation theory with a field and Allen–Feldman sums in our DFT code (98 atoms): 613 s on 16 vCPUs (AMD EPYC)."]}